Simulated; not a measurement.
{"material": "I4₁/amd YSi₂(001) on Fm-3m Pt(100)", "family": "joints between two conductors", "design": {"substrate": "Pt", "film": "YSi2", "fit": 1}, "method": "One abrupt interface between two stoichiometric slabs in vacuum, at 0 K, with the film strained to the substrate. Indices are on the axes of each space group's standard setting. Each crystal was relaxed beforehand in r²SCAN+rVV10 in VASP. The learned potential PET-MAD ranked its faces and endings, and with D3 chose the arrangement, and but for magnetic metals and some other magnets set the film's thinning and inner displacements and each slab's far face, which DFT holds as they are. r²SCAN+rVV10 in our DFT code (PAW, 480 eV, dipole correction) relaxed up to 6 Å on each side of the interface, and the same atoms of each slab alone, for up to three pairs of endings. The values are those of the pair with the highest work of separation less the cost of its two cuts, which is the potential's less what the bare slabs gain in DFT.", "check_against_measurements": {"summary": "The works were compared with published values for 30 pairs. The 6 pairs of solid elements, whose values rest on estimated surface energies, were 0.27 J/m² off (root mean square), but the 24 of a metal on a carbide, nitride or boride, mostly measured as liquid drops and then raised by 28% (the median by which the solid metals' calculated surface energies exceed their liquids' measured surface tensions), were 1.3 J/m² too high on average, and their differences hardly beat predicting none (1.15 against 1.26 J/m²). The work functions of 41 faces, nearly all of elements, were 0.31 eV off, and 0.11 eV too low on average. Works between other compounds, and the distance, are unchecked. About a fifth of the library was added after this comparison: most of its magnets, ordered alloys and semimetals, every crystal of over 24 atoms, and those with Pr, Nd or a noble gas.", "properties": {"work of separation": {"bar": "missed, with an error in a change of 1.18 J/m², against a bar of 0.45 and 1.44 for predicting no change", "least_change_taken_as_resolved": "1.45 J/m²"}, "contact potential": {"bar": "missed, with an error in a change of 0.41 eV, against a bar of 0.30 and 0.82 for predicting no change", "least_change_taken_as_resolved": "0.45 eV"}}}, "warnings": ["Nothing tests how far the two crystals would react in time, or whether this interface could be grown. Other faces, endings or oxygen contents can give very different values."], "substrate": {"formula": "Pt", "space_group": "Fm-3m", "lattice_lengths_A": [3.935, 3.935, 3.935], "face": "(100)", "cells_in_the_ending": 1, "outer_planes_before_relaxing": "Pt, Pt at 2.0 Å", "bare_work_function_eV": 5.8}, "film": {"formula": "YSi2", "space_group": "I4_1/amd", "lattice_lengths_A": [3.953, 3.953, 14.593], "face": "(001)", "cells_in_the_ending": 1, "outer_planes_before_relaxing": "Si, Y at 1.2 Å, Si at 2.4 Å", "on_the_relaxed_bare_face": "each element's outermost atom lies at a depth of 0.0 Å for Si and 1.1 Å for Y", "note": "The lattice lengths are the unstrained crystal's, and the bare levels the strained film's.", "bare_work_function_eV": 4.48}, "fit": "1 cell of YSi₂(001) on 2 of Pt(100), with [100] along [001], in 15.5 Å² and 24 atoms; the film is strained by −0.4% and −0.4% in the plane and +0.8% along its normal", "values": {"work_of_separation_J_per_m2": 5.93, "shortest_distance_across_A": 2.35, "contact_potential_eV": -1.32}, "standard_errors": {}, "definitions": {"work_of_separation_J_per_m2": "The energy to part the interface into two relaxed slabs, with the film still strained.", "shortest_distance_across_A": "The shortest distance between an atom of the substrate and one of the film.", "contact_potential_eV": "The film's work function less the substrate's, on the bare faces that join."}, "search": ["the learned potential PET-MAD, with D3's dispersion, relaxed 32 placings, and has a work of separation of 5.79 J/m² for this one", "YSi₂ ends, before relaxing and in one cell of its face, in Si, Y at 1.2 Å, Si at 2.4 Å"], "other_endings": [], "bonding": "shortest distance across 2.35 Å (Si–Pt, the film's atom first); contacts within 1.17 times their covalent radii and 0.7 Å of both atoms' shortest: Si–Pt 25.8 per nm² at 2.35 Å", "structure": {"cell_A": [[2.783, 2.783, 0.0], [-2.783, 2.783, 0.0], [0.0, 0.0, 38.4]], "symbols": "Pt Pt Pt Pt Pt Pt Pt Pt Pt Pt Pt Pt Si Y Si Si Y Si Si Y Si Si Y Si", "substrate_atoms": 12, "positions_from_the_learned_potential_A": [[1.39, 1.39, 7.11], [-0.0, 5.57, 9.03], [1.39, 1.39, 10.99], [-2.78, 2.78, 12.95], [-1.38, 4.18, 14.93], [-2.77, 2.78, 17.0], [-1.39, 1.39, 7.11], [-0.0, 2.78, 9.03], [1.39, 4.17, 10.99], [0.0, 2.78, 12.95], [-1.39, 1.39, 14.91], [0.01, 2.78, 17.0], [0.02, 2.79, 31.29], [-2.76, 2.79, 30.19], [0.02, 2.79, 29.0], [-1.37, 1.4, 27.74], [-1.37, 4.18, 26.54], [-1.37, 1.4, 25.42], [-2.77, 2.78, 24.15], [0.02, 2.78, 23.0], [-2.77, 2.78, 21.81], [-1.38, 4.18, 20.58], [-1.38, 1.39, 19.44], [-1.38, 4.17, 18.27]], "relaxed_positions_A": [[1.39, 1.39, 7.11], [-0.0, 5.57, 9.03], [1.39, 1.39, 10.99], [-2.78, 2.78, 12.91], [-1.39, 4.17, 14.89], [-2.78, 2.78, 16.96], [-1.39, 1.39, 7.11], [-0.0, 2.78, 9.03], [1.39, 4.17, 10.99], [0.0, 2.78, 12.91], [-1.39, 1.39, 14.86], [0.0, 2.78, 16.97], [0.01, 2.79, 31.43], [-2.77, 2.79, 30.33], [0.01, 2.8, 29.14], [-1.37, 1.4, 27.88], [-1.37, 4.18, 26.68], [-1.37, 1.4, 25.56], [-2.77, 2.78, 24.29], [0.01, 2.78, 23.08], [-2.77, 2.78, 21.88], [-1.38, 4.18, 20.57], [-1.39, 1.39, 19.47], [-1.39, 4.17, 18.24]], "largest_force_eV_per_A": 0.03}, "run_times": ["structure search with the learned potential PET-MAD and D3 (24 atoms): 64 s on 16 vCPUs (AMD EPYC).", "r²SCAN+rVV10 relaxation of a slab in our DFT code, 3 runs (12 to 24 atoms): 16 to 32 s each on 16 vCPUs (AMD EPYC).", "r²SCAN+rVV10 single point of a slab in our DFT code, 3 runs (12 to 24 atoms): 5 to 22 s each on 16 vCPUs (AMD EPYC)."]}